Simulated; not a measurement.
{"formula": "CeZnB5O10", "space_group": "P2_1/c", "property": "Bader charges", "method": {"name": "r²SCAN+U (U = 1 eV on Ce), with Bader's analysis of the density", "program": "our DFT code", "known_error": "In our tests on over 100 crystals, our DFT code's and VASP's mean charges of an element differed by 0.01 e in the median, and by about 0.3 e at most, in perchlorates, where our DFT code's match a calculation with all the electrons."}, "notes": ["Sites are numbered by element in the order of the structure's list, and are given only where an element's atoms differ by 0.05 e or more.", "A Bader charge is not an oxidation state: in a salt it's usually smaller, and in an alloy it also counts how the atoms share the space.", "Our own script averages the atoms' charges, and gives any maximum of the density on a bond between two like atoms of a non-metal or metalloid to those atoms.", "The remaining notes are on the crystal's structure and ground state.", "In our tests on UO₂, CeO₂ and CeF₃, the gap in r²SCAN+U was about 1 to 3 eV too narrow (against the measured gaps in Chen and Kaltsoyannis, J. Phys. Chem. C 126, 11426, 2022; Lukens et al., Chemical Science, 2023; and Itoh et al., Journal of Luminescence, 2009).", "r²SCAN+U can choose the wrong magnetic order, or give one to a crystal that really has none."], "caution": "The crystal's structure or ground state is in some doubt; see the notes after the results.", "values": {"mean_charges_e": {"Ce": 2.27, "Zn": 1.43, "B": 2.43, "O": -1.59}, "charges_of_unlike_sites_e": {"O1": -1.62, "O2": -1.59, "O3": -1.53, "O4": -1.59, "O5": -1.59, "O6": -1.62, "O7": -1.59, "O8": -1.62, "O9": -1.51, "O10": -1.59}, "mean_basin_volumes_Å3": {"Ce": 16.7, "Zn": 9.5, "B": 1.3, "O": 12.5}}, "structure": {"cell": {"a": 8.764, "b": 7.61, "c": 12.615, "beta": 131.31}, "sites": [["Ce", "4e", 0.0538, 0.1847, 0.2371], ["Zn", "4e", 0.4872, 0.5874, 0.8779], ["B", "4e", 0.095, 0.6728, 0.6097], ["B", "4e", 0.156, 0.5961, 0.0049], ["B", "4e", 0.2694, 0.0337, 0.0522], ["B", "4e", 0.3543, 0.5821, 0.2661], ["B", "4e", 0.4876, 0.1852, 0.9155], ["O", "4e", 0.0292, 0.7219, 0.9895], ["O", "4e", 0.0851, 0.1073, 0.9151], ["O", "4e", 0.118, 0.5411, 0.8882], ["O", "4e", 0.2125, 0.718, 0.2387], ["O", "4e", 0.23, 0.5237, 0.6443], ["O", "4e", 0.3188, 0.6258, 0.5089], ["O", "4e", 0.3203, 0.5374, 0.1365], ["O", "4e", 0.3259, 0.0818, 0.8122], ["O", "4e", 0.4365, 0.1529, 0.4324], ["O", "4e", 0.4413, 0.1536, 0.1281]], "relaxed_in": "r²SCAN+U (U = 1 eV on Ce)", "starting_structure": "a measured one from the Crystallography Open Database"}, "ground_state": {"method": "r²SCAN+U", "program": "our DFT code", "energy_above_hull_meV_per_atom": 0, "magnetic_order": "ferromagnetic", "kind_of_order_is_decided_in_this_method": false}, "notes_on_the_results": {"notes": ["The remaining notes are on the crystal's structure and ground state.", "The magnetic order is undecided, since the lowest states are too close to rank with confidence."]}, "run_times": {"this_property": ["Our DFT code, r²SCAN+U single point with Bader charges (68 atoms, 75 k-points, spin-polarised): 4.3 min on 16 vCPUs (AMD EPYC)."]}}